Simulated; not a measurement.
{"formula": "C10H16Br3HgN", "space_group": "P-1", "property": "relaxed structure and formation energy", "method": {"name": "r²SCAN+rVV10", "program": "dft", "known_error": "On molecular and organic crystals with hydrogen in our tests, none with a Hubbard U, it put 14 formation energies 0.1 eV per atom below their measured enthalpies, and made volumes 5% too small, on average. Its competing phases and elements may have used any of our builds. Put on one zero, their energies agreed within 0.13 meV per atom in nine of ten, but about one magnetic run in fifty ended in another state."}, "notes": ["The values with spin–orbit coupling rest on a further run, with no atom moved. All the others leave it out.", "The hull is built from a list of measured and predicted phases of these elements, in the same method. Most of those were relaxed by a learned potential and then loosely by DFT, which in a few left the potential's cell as it was.", "The formation energy leaves out zero-point energy, which matters with so much hydrogen.", "The cohesive energy is relative to free atoms, and not to free molecules.", "An organic compound can lie far above the hull and still keep, since its bonds change only over high barriers.", "The groups are judged by their atoms' distances, and leave out bonds to metals.", "A label such as H1 counts that element's sites, in the structure's order.", "Our list of phases has no other structure of this formula, so none was compared.", "In a crystal of molecules, the gap in r²SCAN+rVV10 was typically 35 to 45% narrower than by G₀W₀ in our tests."], "values": {"formation_energy_eV_per_atom": -0.181, "energy_above_hull_meV_per_atom": 112, "cohesive_energy_eV_per_atom": 4.2, "band_gap_eV": 3.18, "gap_is_direct": false, "least_direct_gap_eV": 3.27, "density_g_per_cm3": 2.77, "volume_Å3_per_atom": 11.42, "magnetic_order": "none", "formation_energy_with_spin_orbit_eV_per_atom": -0.181, "band_gap_with_spin_orbit_eV": 3.13, "least_direct_gap_with_spin_orbit_eV": 3.22, "covalent_groups_of_non_metals_per_formula_unit": {"C10H16N": 1}, "dimensions_of_bonding": 0, "is_polar": false, "nearest_neighbours_Å": {"H–C": 1.08, "C–C": 1.39, "N–C": 1.49, "Hg–Br": 2.53}, "neighbours": {"N": "4 C (3 at 1.49 and 1 at 1.53 Å)", "H1, H2, H3, H4, H5, H6, H7, H8, H9, H10, H11, H12, H13, H14, H15 and H16": "1 C at 1.08 to 1.09 Å", "Hg": "4 Br at 2.53 to 2.91 Å [HgBr₄, with angles of 89 to 129°]", "C1, C5, C7, C8 and C10": "1 H at 1.08 to 1.09 Å and 2 C at 1.39 to 1.40 Å (C–C–C 119 to 121°)", "C2, C6 and C9": "3 H at 1.09 Å and 1 N at 1.49 Å", "C3": "3 C (2 at 1.40 and 1 at 1.50 Å)", "C4": "2 H at 1.09 Å (109° apart), 1 C at 1.50 Å and 1 N at 1.53 Å (C–C–N 114°)", "Br1 and Br3": "1 Hg at 2.53 to 2.60 Å", "Br2": "2 Hg at 2.65 and 2.91 Å (91° apart)"}, "shortest_distances_of_other_pairs_Å": {"Hg–Hg": 3.98}, "lowest_mixture_of_other_formulas": [{"formula": "CH4", "space_group": "I-43m", "share_of_atoms": 0.484, "formation_energy_eV_per_atom": -0.258, "structure_is_from": "the Materials Project"}, {"formula": "C", "share_of_atoms": 0.226}, {"formula": "NH4Br", "space_group": "P-43m", "share_of_atoms": 0.194, "formation_energy_eV_per_atom": -0.6, "structure_is_from": "the Materials Project"}, {"formula": "HgBr2", "space_group": "Cmc2_1", "share_of_atoms": 0.097, "formation_energy_eV_per_atom": -0.542, "structure_is_from": "the Materials Project"}], "energy_above_that_mixture_meV_per_atom": 112}, "structure": {"cell": {"a": 8.916, "b": 9.647, "c": 9.867, "alpha": 79.72, "beta": 71.14, "gamma": 61.92}, "sites": [["N", "2i", 0.1726, 0.1784, 0.1823], ["H", "2i", 0.0272, 0.4118, 0.2525], ["H", "2i", 0.0733, 0.1931, 0.4063], ["H", "2i", 0.0823, 0.651, 0.8292], ["H", "2i", 0.0963, 0.3909, 0.0627], ["H", "2i", 0.0743, 0.0948, 0.0628], ["H", "2i", 0.1332, 0.8374, 0.267], ["H", "2i", 0.1064, 0.2309, 0.716], ["H", "2i", 0.2238, 0.0007, 0.3424], ["H", "2i", 0.2561, 0.1359, 0.963], ["H", "2i", 0.2488, 0.7053, 0.574], ["H", "2i", 0.2917, 0.9639, 0.0783], ["H", "2i", 0.3265, 0.2344, 0.2663], ["H", "2i", 0.3881, 0.2296, 0.0752], ["H", "2i", 0.4184, 0.0365, 0.6275], ["H", "2i", 0.4404, 0.0496, 0.18], ["H", "2i", 0.489, 0.7744, 0.5535], ["Hg", "2i", 0.4557, 0.5233, 0.2074], ["C", "2i", 0.0035, 0.0759, 0.6978], ["C", "2i", 0.0429, 0.3455, 0.1663], ["C", "2i", 0.0414, 0.9276, 0.6602], ["C", "2i", 0.1083, 0.1083, 0.3282], ["C", "2i", 0.1381, 0.1147, 0.6878], ["C", "2i", 0.2005, 0.0859, 0.0627], ["C", "2i", 0.2176, 0.8191, 0.6083], ["C", "2i", 0.3133, 0.0053, 0.6374], ["C", "2i", 0.3454, 0.1726, 0.1755], ["C", "2i", 0.3529, 0.8584, 0.5965], ["Br", "2i", 0.2068, 0.5006, 0.4109], ["Br", "2i", 0.2901, 0.6905, 0.9791], ["Br", "2i", 0.4103, 0.2968, 0.7688]], "relaxed_in": "r²SCAN+rVV10", "before_relaxation": {"source": "a measured one from the Crystallography Open Database", "space_group": "P-1", "cell": {"a": 9.054, "b": 9.729, "c": 9.894, "alpha": 80.78, "beta": 71.02, "gamma": 62.39}, "sites": [["N", "2i", 0.1618, 0.1792, 0.1844], ["H", "2i", 0.0147, 0.399, 0.2527], ["H", "2i", 0.0695, 0.1718, 0.4013], ["H", "2i", 0.0736, 0.656, 0.8256], ["H", "2i", 0.078, 0.3869, 0.0857], ["H", "2i", 0.0802, 0.0971, 0.0642], ["H", "2i", 0.1006, 0.8569, 0.2608], ["H", "2i", 0.1201, 0.2079, 0.7134], ["H", "2i", 0.1983, 0.0076, 0.3357], ["H", "2i", 0.2333, 0.1379, 0.9752], ["H", "2i", 0.239, 0.728, 0.5772], ["H", "2i", 0.2708, 0.9865, 0.0695], ["H", "2i", 0.3154, 0.226, 0.2577], ["H", "2i", 0.3666, 0.2251, 0.0904], ["H", "2i", 0.4047, 0.0236, 0.6292], ["H", "2i", 0.4141, 0.0681, 0.1766], ["H", "2i", 0.4641, 0.7856, 0.5583], ["Hg", "2i", 0.4527, 0.5387, 0.1998], ["C", "2i", 0.0142, 0.0708, 0.7027], ["C", "2i", 0.0341, 0.3414, 0.1734], ["C", "2i", 0.048, 0.9265, 0.6642], ["C", "2i", 0.1014, 0.1048, 0.3236], ["C", "2i", 0.1445, 0.1097, 0.6885], ["C", "2i", 0.1889, 0.0927, 0.0628], ["C", "2i", 0.215, 0.8236, 0.6077], ["C", "2i", 0.3137, 0.0004, 0.6363], ["C", "2i", 0.329, 0.1742, 0.1766], ["C", "2i", 0.3495, 0.8583, 0.5949], ["Br", "2i", 0.2188, 0.5062, 0.396], ["Br", "2i", 0.3074, 0.6862, 0.9719], ["Br", "2i", 0.4137, 0.2961, 0.7768]]}}, "measured": ["Measured at 298 K: a = 9.054 Å, b = 9.729 Å, c = 9.894 Å, α = 80.78°, β = 71.02° and γ = 62.39° (Jin, Acta Crystallographica E, 2012; COD 2233409). The relaxed volume is 3.0% smaller. In the measured cell, the relaxed fractional coordinates put every atom but H within 0.17 Å of its measured place, and every H within 0.29 Å. A measured place of H is often rough, above all where it was found with X-rays, which hardly see H and put it too near the atom that it is bonded to. One Hg atom's 4 nearest Br in the measured crystal lie at a mean of 2.60 Å, and in the relaxed one the same atoms lie at a mean of 2.67 Å. Either the calculation or the measurement may be at fault, since published coordinates are often much less sure than the cell."], "notes_on_the_results": {"notes": ["DFT reaches this structure both by itself and after a learned potential has taken the relaxation's first steps. No distortion of lower symmetry was looked for, except any that an order of spins or orbitals brings, so the crystal may be unstable against one.", "Through its 4 Br, Hg shares an edge with 1 Hg. That count leaves out N and C.", "The strongest bonds, judged by their lengths, form separate C₁₀H₁₆N and Hg₂Br₆ groups, and the shortest contact between those is H–H at 2.43 Å. That joins two of one kind of part, and not parts of different kinds. Between atoms other than H it is C–C at 3.39 Å.", "The formation energy is relative to N₂ molecules, H₂ molecules, solid Hg, graphite and solid Br₂.", "No moments survive from a start with parallel spins.", "The band gap is indirect, from the zone-boundary point k = (0.5, 0, 0) to Γ. The least direct gap lies at a point near k = (0.01, −0.17, 0). Here k is in the reciprocal axes of the conventional cell."]}, "run_times": {"relaxation_and_ground_state": ["The learned potential PET-MAD, first guess at the structure, which DFT may not use (62 atoms): 40 s on 4 vCPUs (AMD EPYC).", "r²SCAN+rVV10 single point, 3 runs (62 atoms): from 5 s (12 k-points) to 21 s (18 k-points, spin-polarised) on 16 vCPUs, summing to 42 s.", "r²SCAN+rVV10 relaxation, 4 runs (62 atoms): from 10 s (12 k-points, 6 steps) to 37 s (18 k-points, 13 steps) on 16 vCPUs, summing to 1.7 min.", "r²SCAN+rVV10 single point with band energies, 3 runs (62 atoms, 3×3×3 k-mesh): from 9 s (bands at 15 k-points) to 34 s (bands at 44 k-points) on 16 vCPUs, summing to 62 s.", "r²SCAN+rVV10+SOC single point with band energies (62 atoms, 12 k-points, bands at 15 k-points): 39 s on 16 vCPUs (Intel Xeon).", "Together these used 68 vCPU-minutes."]}}